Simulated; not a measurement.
{"formula": "Ta5Mo4Rh", "space_group": "P4/mmm", "property": "orbital make-up of the electronic states", "method": {"name": "r²SCAN, with Löwdin's projections of the states", "program": "our DFT code", "known_error": "In our tests on 61 crystals, our DFT code and VASP agreed within 0.05 eV on a centre and 1 point on a share nine times in ten, but another choice of orbitals often changes a share by 10 to 60% of itself, and typically moves a centre by 0.1 eV, or by 0.3 for an early metal's d and 0.7 for a metal's p."}, "notes": ["Our DFT code projects the states on free atoms' orbitals, made orthogonal by Löwdin's method, and our own script averages over energy, so counts and shares are approximate.", "A shell's centre is the mean energy of the middle 80% of its filled states, over all its element's atoms, and its marks are the means around their 10% and 90% points. Its count includes its share of the bonds, so a formally empty shell has one too.", "Energies are from the Fermi level, and states are counted down to −12 eV, or −17 for Ta 5d and Mo 4d. A shell may have gaps between its marks, so its centre is a mean and needn't be a level. Weight in a distant band can pull a mark far out, and the centre too.", "Densities of states are of both spins, and are converged to about 5%, except beside narrow peaks and in dips. Those at the Fermi level are averaged over about 0.1 eV, so beside a steep edge they take in its tail.", "The rest of the states lies in shells that aren't named, such as most elements' outer s, or in no orbital, as between the atoms. Most metals' empty p shells aren't projected on, so their neighbours' counts and shares take in part of that weight.", "These states are calculated without spin–orbit coupling, which would split Ta 5d."], "values": {"filled_shells": {"Ta 5d": {"electrons_per_atom": 3.8, "centre_eV": -2.41, "lower_mark_eV": -4.5, "upper_mark_eV": -0.7}, "Mo 4d": {"electrons_per_atom": 5.3, "centre_eV": -2.15, "lower_mark_eV": -4.2, "upper_mark_eV": -0.6}, "Rh 4d": {"electrons_per_atom": 8.2, "centre_eV": -3.51, "lower_mark_eV": -5.1, "upper_mark_eV": -1.4}}, "states_at_the_fermi_level_per_eV_per_atom": 0.53, "mean_states_per_eV_per_atom_in_ranges_from_the_fermi_level": {"−1.5 to 0 eV": 1.05, "−0.3 to 0 eV": 0.6, "0 to 0.3 eV": 0.52, "0 to 1.5 eV": 0.56}, "shares_at_the_fermi_level_percent": {"Mo 4d": 41, "Ta 5d": 31, "Rh 4d": 10, "the rest": 17}, "states_at_the_fermi_level_per_eV_per_atom_of_its_element": {"Ta 5d": 0.33, "Mo 4d": 0.55, "Rh 4d": 0.52}}, "structure": {"cell": {"a": 3.219, "c": 15.942}, "sites": [["Ta", "1a", 0, 0, 0], ["Ta", "2g", 0, 0, 0.2019], ["Ta", "2g", 0, 0, 0.3993], ["Mo", "2h", 0.5, 0.5, 0.1005], ["Mo", "2h", 0.5, 0.5, 0.3038], ["Rh", "1d", 0.5, 0.5, 0.5]], "relaxed_in": "r²SCAN", "starting_structure": "a calculated one from the Alexandria database"}, "ground_state": {"method": "r²SCAN", "program": "our DFT code", "energy_above_hull_meV_per_atom": 31, "magnetic_order": "none"}, "notes_on_the_results": {"notes": ["Within 1.5 eV of the Fermi level the density of states, per eV and atom and averaged over about 0.1 eV, is highest (1.36) at −1.10 eV. Within 1.5 eV of the Fermi level it is lowest (0.36) at +1.30 eV."]}, "run_times": {"this_property": ["Our DFT code, r²SCAN single point with density of states (10 atoms, 363 k-points, 2,000-point k-mesh for the density of states): 17 s on 16 vCPUs (AMD EPYC)."]}}